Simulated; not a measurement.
{"formula": "Li4IBr2Cl", "space_group": "Pmn2_1", "property": "spin–orbit splittings at the band edges", "method": {"name": "r²SCAN with spin–orbit coupling", "program": "dft", "known_error": "In our tests on 11 semiconductors with no atom heavier than tellurium, r²SCAN's split-off energies were typically 5% under the measured ones (in Carrier and Wei, arXiv:cond-mat/0403409), while its gaps are usually too narrow, and its spin splittings have had only one test against measurement (Sakano et al., arXiv:1205.3005)."}, "notes": ["The bands, and so the gap, were made self-consistent with spin–orbit coupling, with no atom moved.", "The remaining notes are on the crystal's structure and ground state.", "The gap of a halide in r²SCAN+rVV10 is typically 25 to 35% too narrow, by our tests.", "With spin–orbit coupling a gap in r²SCAN+rVV10 is usually too narrow, so it needn't be nearer the real one than the gap without."], "structure": {"cell": {"a": 8.284, "b": 7.237, "c": 6.678}, "sites": [["Li", "2a", 0, 0.1442, 0], ["Li", "2a", 0, 0.8005, 0.4355], ["Li", "4b", 0.2276, 0.6653, 0.9578], ["I", "2a", 0, 0.1535, 0.5836], ["Br", "4b", 0.2477, 0.338, 0.0819], ["Cl", "2a", 0, 0.8231, 0.0827]], "relaxed_in": "r²SCAN+rVV10", "starting_structure": "a calculated one from the Alexandria database"}, "values": {"r²SCAN_gap_without_the_coupling_eV": 5.48, "r²SCAN_gap_with_the_coupling_eV": 5.25, "valence_top_at": "Γ", "conduction_bottom_at": "Γ", "valence_spin_splitting_meV": 0, "valence_spin_splitting_coefficient_α_eV_Å": "under 0.05", "conduction_spin_splitting_meV": 0, "conduction_spin_splitting_coefficient_α_eV_Å": "under 0.05"}, "ground_state": {"method": "r²SCAN+rVV10", "program": "dft", "energy_above_hull_meV_per_atom": 18, "magnetic_order": "none"}, "notes_on_the_results": {"notes": ["Without the coupling, neither edge is a threefold level that lies clear of the other bands, so no split-off energy is given.", "Spins at the valence edge: the band's two branches lie within 1 meV of each other. Near Γ they have no splitting that is linear in k, or one with a coefficient under 0.05 eV Å. The fit gives about 0.017, which is too small to be resolved here.", "Spins at the conduction edge: the band's two branches lie within 1 meV of each other. Near Γ they have no splitting that is linear in k, or one with a coefficient under 0.05 eV Å."]}, "run_times": {"this_property": ["r²SCAN single point, 2 runs (16 atoms): 17 s (24 k-points) and 37 s (96 k-points) on 4 vCPUs (Intel Xeon).", "r²SCAN single point with band energies (16 atoms, 24 k-points, bands at 73 k-points): 13 s on 16 vCPUs (Intel Xeon).", "r²SCAN single point with band energies (16 atoms, 24 k-points, bands at 29 k-points): 37 s on 4 vCPUs (Intel Xeon).", "r²SCAN+SOC single point with band energies (16 atoms, 24 k-points, with a search for the band edges over many further k-points): 48 s on 16 vCPUs (Intel Xeon).", "Together these used 22 vCPU-minutes."]}}